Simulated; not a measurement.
{"formula": "WMo6Cr", "space_group": "P4/mmm", "property": "Bader charges", "method": {"name": "r²SCAN, with Bader's analysis of the density", "program": "our DFT code", "known_error": "In our tests on over 100 crystals, our DFT code's and VASP's mean charges of an element differed by 0.01 e in the median, and by about 0.3 e at most, in perchlorates, where our DFT code's match a calculation with all the electrons."}, "notes": ["Sites are numbered by element in the order of the structure's list, and are given only where an element's atoms differ by 0.05 e or more.", "A Bader charge is not an oxidation state: in a salt it's usually smaller, and in an alloy it also counts how the atoms share the space.", "Our own script averages the atoms' charges, and gives any maximum of the density on a bond between two like atoms of a non-metal or metalloid to those atoms.", "Electrons between the atoms, as in an electride, count as an atom's unless the density has a maximum there.", "The values leave out spin–orbit coupling.", "The remaining notes are on the crystal's structure and ground state.", "r²SCAN puts the magnetic metals Cr, Fe and Co too low in energy beside many of their compounds, so one that has been made can seem unstable, most of all where that element is among its competing phases.", "r²SCAN can give a metal moments that are too large, or that the real one lacks, and can choose the wrong order."], "structure": {"cell": {"a": 4.421, "c": 6.245}, "sites": [["W", "1a", 0, 0, 0], ["Mo", "1b", 0, 0, 0.5], ["Mo", "1c", 0.5, 0.5, 0], ["Mo", "4i", 0, 0.5, 0.2528], ["Cr", "1d", 0.5, 0.5, 0.5]], "relaxed_in": "r²SCAN", "starting_structure": "a calculated one from the Open Quantum Materials Database"}, "values": {"mean_charges_e": {"W": -0.18, "Mo": -0.02, "Cr": 0.27}, "charges_of_unlike_sites_e": {"Mo1": -0.03, "Mo2": 0.05, "Mo3": -0.03}, "mean_basin_volumes_Å3": {"W": 16.6, "Mo": 15.6, "Cr": 12.0}}, "ground_state": {"method": "r²SCAN", "program": "our DFT code", "energy_above_hull_meV_per_atom": 70, "magnetic_order": "ferromagnetic"}, "run_times": {"this_property": ["Our DFT code, r²SCAN single point with Bader charges (8 atoms, 720 k-points, spin-polarised): 1.8 min on 4 vCPUs (AMD EPYC)."]}}